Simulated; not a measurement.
{"formula": "Y4Pd2O", "space_group": "P2_1/m", "property": "optical response and colour of a metal", "method": {"name": "r²SCAN", "program": "dft", "known_error": "In our tests on 21 metals, its reflectance near 633 nm missed the measured one by 4 percentage points in the median, but by 19 to 28 in copper, TiN and AuAl₂, and in an earlier test by 38 in VN."}, "notes": ["The spectrum is that of independent particles, without local fields or spin–orbit coupling. The free electrons' damping isn't calculated, but taken as 0.1 eV. The transitions between bands are smeared by 0.1 eV, and their lifetimes, which would smooth peaks and dips, are left out.", "A reflectance is a flat surface's at normal incidence, and the colour is that of its mirror reflection in daylight. They and ε are means over polarisations. The film is free-standing and has that mean ε, and the sunlight is AM1.5G. The sphere is far smaller than the wavelength, and a value for a range is a mean over photon energy.", "The lowest plasmon is taken as the first energy at which ε₁ rises through zero with an ε₂ under 2, or under 5 if that zero is sharp. The strongest peak of energy loss can lie far higher. Over 8 eV ε₁ often grazes zero, so the plasmon can be many eV wide, and another zero could have counted. Its energy hasn't been tested against measurement."], "values": {"unscreened_plasma_energy_of_free_electrons_eV": 2.12, "least_unscreened_plasma_energy_over_polarisations_eV": 1.69, "polarisation_of_plasmon_and_onset": "in the direction in which the crystal conducts best", "lowest_plasmon_eV": 10.83, "interband_onset_eV": null, "reflectance_percent": {"450 nm": 37, "550 nm": 42, "633 nm": 51, "650 nm": 53}, "permittivity_at_633_nm": {"ε1": -3.6, "ε2": 9.1}, "interband_ε2": {"0.5 eV": 68, "0.75 eV": 42, "1 eV": 29, "1.25 eV": 23, "1.5 eV": 16, "2 eV": 8.7, "3 eV": 6.7, "5 eV": 5.7}, "plasmonic_quality_−ε1/ε2_at_633_nm": 0.39, "colour_CIELAB": {"L*": 71, "a*": 5, "b*": 7, "C*": 9}, "sunlight_absorbed_by_an_opaque_piece_percent": 46, "daylight_through_a_10_nm_film_percent": 46, "width_of_hyperbolic_range_eV": 0.0, "absorption_of_a_small_sphere_in_water_um2_per_um3": {"400 to 700 nm": 28, "700 to 1350 nm": 7.7}, "mean_interband_ε2_from_800_to_2500_nm": 33}, "structure": {"cell": {"a": 6.595, "b": 6.946, "c": 7.522, "beta": 106.21}, "sites": [["Y", "2e", 0.059, 0.25, 0.3797], ["Y", "2e", 0.0761, 0.25, 0.9022], ["Y", "4f", 0.4927, 0.0087, 0.2514], ["Pd", "2e", 0.7208, 0.25, 0.0456], ["Pd", "2e", 0.736, 0.25, 0.5663], ["O", "2e", 0.2653, 0.25, 0.1938]], "relaxed_in": "r²SCAN", "starting_structure": "a calculated one from the Alexandria database"}, "ground_state": {"method": "r²SCAN", "program": "dft", "energy_above_hull_meV_per_atom": 55, "magnetic_order": "none"}, "notes_on_the_results": {"notes": ["The free electrons' plasma energy is 2.12 eV (2.3 along b, 2.3 at 10° from c and 1.7 nearly perpendicular to the bc plane). The plasmon is given for light polarised in the direction in which the crystal conducts best. That polarisation's ε₁ first rises through zero at 2.43 eV, but with an ε₂ of 6.5 that is too damped to count as a plasmon. The lowest zero that is sharp, or has little loss, is the plasmon at 10.83 eV.", "Up to 8 eV, the mean ε₂ of the transitions between bands has a local peak of 8.0 at 3.6 eV. For light polarised in the direction in which the crystal conducts best, the ε₂ of the transitions between bands is already over 1 at 0.3 eV, the lowest energy that is looked at, so no onset is given. A clear window, in which it stays under 1 just above the plasmon, is looked for only where the plasmon lies under 5 eV.", "At 633 nm, depending on the polarisation, the reflectance runs from 48 to 53%, a contrast of 4 points by the unrounded values.", "The absorption of a small sphere of it in water has no strong, clear peak between 0.5 and 5 eV, but rises to 68 μm² per μm³ by 5 eV. The sphere's plasmon needs ε₁ near −3.5 and a small ε₂.", "From 2.44 eV to 4.38 eV, ε₁ is negative for one polarisation and positive for another, and that is the widest of several such stretches. But to count as hyperbolic it has to be larger in size than ε₂ in both, and no such range is 0.05 eV wide. Within that stretch it comes nearest at 3.04 eV, where ε is −2.4 + 8.8i at 6° from c and 2.0 + 5.2i nearly perpendicular to the bc plane."]}, "run_times": {"this_property": ["r²SCAN single point with independent-particle optics (14 atoms, 200 k-points, 100-point k-mesh for the optics, 240 bands, k·p interpolation between the k-points): 64 s on 16 vCPUs (AMD EPYC)."]}}